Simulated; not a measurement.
{"formula": "Rb2CuIrCl6", "space_group": "P-3m1", "property": "spin–orbit splittings at the band edges", "method": {"name": "r²SCAN with spin–orbit coupling", "program": "dft", "known_error": "In our tests on 11 semiconductors with no atom heavier than tellurium, r²SCAN's split-off energies were typically 5% under the measured ones (in Carrier and Wei, arXiv:cond-mat/0403409), while its gaps are usually too narrow, and its spin splittings have had only one test against measurement (Sakano et al., arXiv:1205.3005)."}, "notes": ["The bands, and so the gap, were made self-consistent with spin–orbit coupling, with no atom moved.", "The crystal has an inversion, which with time reversal keeps every level twofold, so no band's spins are split.", "The remaining notes are on the crystal's structure and ground state.", "r²SCAN binds monovalent Cu in halides too weakly against divalent Cu and the metal, by 0.3 to 0.5 eV for each Cu atom in our tests against measurement. So it makes the real CuCl, CuBr and CuI unstable, and halides with less Cu too stable.", "r²SCAN+rVV10 puts Cu's and Ag's filled d levels too high, so such a compound's gap is typically 1 to 2 eV too narrow, and can close."], "structure": {"cell": {"a": 6.889, "c": 5.929}, "sites": [["Rb", "2d", "1/3", "2/3", 0.259], ["Cu", "1a", 0, 0, 0], ["Ir", "1b", 0, 0, 0.5], ["Cl", "6i", 0.1619, 0.8381, 0.7316]], "relaxed_in": "r²SCAN+rVV10", "starting_structure": "a calculated one, made by putting other elements into a structure from the Materials Project or the Crystallography Open Database and relaxing it with the learned potential PET-OMat"}, "values": {"r²SCAN_gap_without_the_coupling_eV": 1.11, "r²SCAN_gap_with_the_coupling_eV": 1.14, "valence_top_at": "M", "conduction_bottom_at": "L", "valence_spin_splitting_meV": 0, "valence_spin_splitting_coefficient_α_eV_Å": 0, "conduction_spin_splitting_meV": 0, "conduction_spin_splitting_coefficient_α_eV_Å": 0}, "ground_state": {"method": "r²SCAN+rVV10", "program": "dft", "energy_above_hull_meV_per_atom": 35, "magnetic_order": "none"}, "notes_on_the_results": {"notes": ["Without the coupling, the valence edge at M has three levels within 295 meV. With it, the second pair of levels there lies 132 meV lower than the first, and the third 339 meV lower. The closest fit to one threefold level has a split-off energy of 143 meV. That doesn't count as a value, since unrelated levels can fit an energy so far under their spread by chance.", "Without the coupling, the conduction edge isn't a threefold level that lies clear of the other bands, so it gets no split-off energy."]}, "run_times": {"this_property": ["r²SCAN single point, 2 runs (10 atoms): 10 s (48 k-points) and 15 s (180 k-points) on 4 vCPUs (Intel Xeon).", "r²SCAN single point with band energies, 3 runs (10 atoms, 48 k-points): from 10 s (bands at 30 k-points) to 19 s (bands at 53 k-points) on 4 vCPUs (Intel Xeon), summing to 42 s.", "r²SCAN+SOC single point with band energies (10 atoms, 48 k-points, with a search for the band edges over many further k-points): 8 s on 16 vCPUs (Intel Xeon).", "Together these used 6.6 vCPU-minutes."]}}